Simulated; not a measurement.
{"formula": "Sc2ZrTiN4", "space_group": "P2/m", "property": "orbital make-up of the electronic states", "method": {"name": "r²SCAN, with Löwdin's projections of the states", "program": "our DFT code", "known_error": "In our tests on 61 crystals, our DFT code and VASP agreed within 0.05 eV on a centre and 1 point on a share nine times in ten, but another choice of orbitals often changes a share by 10 to 60% of itself, and typically moves a centre by 0.1 eV, or by 0.3 for an early metal's d and 0.7 for a metal's p."}, "notes": ["Our DFT code projects the states on free atoms' orbitals, made orthogonal by Löwdin's method, and our own script averages over energy, so counts and shares are approximate.", "A shell's centre is the mean energy of the middle 80% of its filled states, over all its element's atoms, and its marks are the means around their 10% and 90% points. Its count includes its share of the bonds, so a formally empty shell has one too.", "What a shell has below the lowest energy that is counted, as in the 2s bands of N, O and F, is left out, so its count can be short.", "Energies are from the Fermi level, and states are counted down to −12 eV. A shell may have gaps between its marks, so its centre is a mean and needn't be a level. Weight in a distant band can pull a mark far out, and the centre too.", "Densities of states are of both spins, and are converged to about 5%, except beside narrow peaks and in dips. Those at the Fermi level are averaged over about 0.1 eV, so beside a steep edge they take in its tail.", "The rest of the states lies in shells that aren't named, such as most elements' outer s, or in no orbital, as between the atoms. Most metals' empty p shells aren't projected on, so their neighbours' counts and shares take in part of that weight.", "The d shell of Sc is wide enough to take in part of the neighbours' states, so its weight in the filled states and at the Fermi level can be too high."], "values": {"filled_shells": {"Sc 3d": {"electrons_per_atom": 1.5, "centre_eV": -4.07, "lower_mark_eV": -6.1, "upper_mark_eV": -0.7}, "Zr 4d": {"electrons_per_atom": 2.3, "centre_eV": -4.61, "lower_mark_eV": -6.4, "upper_mark_eV": -0.9}, "Ti 3d": {"electrons_per_atom": 2.4, "centre_eV": -3.68, "lower_mark_eV": -5.9, "upper_mark_eV": -0.3}, "N 2p": {"electrons_per_atom": 4.2, "centre_eV": -4.66, "lower_mark_eV": -6.2, "upper_mark_eV": -3.2}}, "states_at_the_fermi_level_per_eV_per_atom": 0.28, "mean_states_per_eV_per_atom_in_ranges_from_the_fermi_level": {"−1.5 to 0 eV": 0.15, "−0.3 to 0 eV": 0.27, "0 to 0.3 eV": 0.31, "0 to 1.5 eV": 0.4}, "shares_at_the_fermi_level_percent": {"Ti 3d": 43, "Sc 3d": 22, "Zr 4d": 17, "N 2p": 16, "the rest": 2}, "states_at_the_fermi_level_per_eV_per_atom_of_its_element": {"Sc 3d": 0.25, "Zr 4d": 0.39, "Ti 3d": 0.98, "N 2p": 0.089}}, "structure": {"cell": {"a": 5.439, "b": 3.148, "c": 5.47, "beta": 109.37}, "sites": [["Sc", "1a", 0, 0, 0], ["Sc", "1e", 0.5, 0.5, 0], ["Zr", "1f", 0, 0.5, 0.5], ["Ti", "1g", 0.5, 0, 0.5], ["N", "2m", 0.2551, 0, 0.7464], ["N", "2n", 0.2591, 0.5, 0.2584]], "relaxed_in": "r²SCAN", "starting_structure": "a calculated one from the Alexandria database"}, "ground_state": {"method": "r²SCAN", "program": "our DFT code", "energy_above_hull_meV_per_atom": 35, "magnetic_order": "none"}, "notes_on_the_results": {"notes": ["Within 1.5 eV of the Fermi level the density of states, per eV and atom and averaged over about 0.1 eV, is highest (0.48) at +0.80 eV. Within 1.5 eV of the Fermi level it is lowest (0.058) at the lower end of that range."]}, "run_times": {"this_property": ["Our DFT code, r²SCAN single point with density of states (8 atoms, 539 k-points, 3,549-point k-mesh for the density of states): 57 s on 16 vCPUs (Intel Xeon)."]}}